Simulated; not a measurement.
{"formula": "Ga7AlAs8", "space_group": "F-43m", "property": "point defect", "of": {"defect": "Si on Ga's site", "site": ["Ga", "4a", 0, 0, 0]}, "method": {"name": "DD-RSH-CAM supercell at one k-point, with the atoms relaxed from where r²SCAN left them after a search in PBEsol, and corrected for its size, with r²SCAN's changes of energy in a larger supercell of 128 atoms", "program": "VASP 6.6.1, with our DFT code for the band gap and the permittivities, and pydefect 0.10.1 for the correction", "known_error": "Seventeen donors' levels were 0.19 eV from measured ones on average, but the six deeper than 0.1 eV were 0.4 off and the worst 1.7; those tests had no larger supercell and no relaxation in the hybrid."}, "notes": ["VASP then relaxed the perfect cell and three of the defect's structures in DD-RSH-CAM, on the same lattice. The perfect cell's atoms moved by up to 0.01 Å, which gained 0.01 eV, and the defect's structures were given the same moves beforehand. The valence-band top is the perfect cell's highest level, moved by r²SCAN's step from its k-point to the true top, and the gap of 1.6 eV is DD-RSH-CAM's by our DFT code. DD-RSH-CAM's share of exact exchange falls from 100% at short range to 9% at long range, which is the inverse of the crystal's electronic permittivity, and is half way between at 0.4 Å.", "A DX centre isn't ruled out, since the search has missed that deep state of charge −1 in other such donors. Only the nearest neighbours are listed, so longer bonds may be left out. An element's sites are numbered in the order in which the structure lists them.", "A shallow level's depth isn't the hybrid's own, since the model takes its mass and permittivity from the study in r²SCAN."], "structure": {"cell": {"a": 11.337}, "sites": [["Ga", "4a", 0, 0, 0], ["Ga", "24g", 0.0002, 0.25, 0.25], ["Al", "4b", 0.5, 0.5, 0.5], ["As", "16e", 0.3751, 0.3751, 0.3751], ["As", "16e", 0.875, 0.875, 0.875]], "relaxed_in": "r²SCAN", "starting_structure": "an ordered model of a disordered alloy, made by putting other elements into a structure from the Materials Project or the Crystallography Open Database and relaxing it with the learned potential PET-OMat"}, "values": {"host_band_gap_eV": 1.64, "stable_charges": [1, 0], "further_charges_may_be_stable": true, "transition_levels": [{"charges": "+1/0", "above_valence_band_eV": 1.64, "below_conduction_band_eV": 0.0, "kind": "shallow donor"}]}, "ground_state": {"method": "r²SCAN", "program": "our DFT code", "energy_above_hull_meV_per_atom": 1, "magnetic_order": "none"}, "notes_on_the_results": {"notes": ["Charges from +1 to −1 were calculated, in a supercell of 64 atoms whose images lie 11.3 Å apart. There, at one mean-value k-point, away from Γ, VASP relaxed 23 defect structures with PBEsol, and then, with r²SCAN, the best at each charge that the defect held. A relaxation stops, often at its first step in the second functional, once it is predicted to gain under 4 meV more in the first or 8 meV in the second, and that gain is counted. One that runs out of steps may have up to 50 meV left. The size correction (after Kumagai and Oba) uses a static permittivity of 13.1. Each of two sites of Ga had its own search through the charges. The numbers here are for the site Ga1, on which the defect costs least in r²SCAN, to within 0.05 eV, at a charge of +1.", "With r²SCAN, VASP also relaxed the states that are stable or nearly so in a larger supercell, of 128 atoms whose images lie 16.0 Å apart, and corrected them likewise. That changed their energies by +0.01 eV at +1. DD-RSH-CAM wasn't run in that cell, and its energies at those charges are given the same changes.", "As the Fermi level rises through the gap, the defect's charge goes from +1 to 0. (+1/0) is shallow: no deeper state of its electron was found, and a hydrogen-like model with a calculated band mass of 0.082 free-electron masses binds it by under 0.01 eV. No negative state was found to be stable in the gap (though the crossing (+1/−1) lies only 0.30 eV inside the conduction band).", "Counting from the valence-band top, the study from r²SCAN's energies, in HSE06's gap of 1.5 eV, has (+1/0) shallow, under 0.01 eV from the conduction-band bottom by a hydrogen-like model.", "At a charge of +1, it has 4 As at 2.38 Å, where Ga had 4 As at 2.45 Å.", "At a charge of −1 it can rearrange, but the best such structure that was found misses being stable by 0.62 eV where it comes nearest: it has 3 As at 2.39 Å, where Ga had 4 As at 2.45 Å, and lies 1.4 Å off the site.", "In DD-RSH-CAM some of the charge is in a band at a charge of 0, so that state is left out.", "The defect's own relaxation in DD-RSH-CAM gained 0.01 eV at +1 and 0.02 eV at −1.", "The levels on the other site are only for information, and are from r²SCAN's energies in the first supercell, counted from HSE06's valence-band top. On Ga2 it costs 0.02 eV more in mid-gap, and has (+1/0) shallow, under 0.01 eV from the conduction-band bottom by a hydrogen-like model.", "These further numbers aren't settled. A state at a charge of 0 isn't counted, since some of the charge is in a band. If it is counted, then by DD-RSH-CAM's own states, at +1, 0 and −1, (+1/0) lies 0.03 eV inside the conduction band. The energy of so spread an electron depends on the cell. At its one k-point, the perfect crystal's lowest empty level lies 0.48 eV above the conduction-band bottom, and the electron gains up to 0.15 eV by exchange with itself.", "The remaining notes are on the crystal's structure and ground state.", "At its size, the gap in r²SCAN is typically 20 to 40% too narrow, by our tests, and can be under half the real one."]}, "run_times": {"this_property": ["Our DFT code, r²SCAN DFPT permittivity and Born charges with their ground state (16 atoms, 4×4×4 k-mesh, 7×7×7 k-mesh for the density and further k-points of its own for the field's response): 45 s on 16 vCPUs (AMD EPYC).", "Our DFT code, RPA@r²SCAN dielectric matrix at one q-point with its ground state (16 atoms, 1 k-point, 1,520 empty bands, 150 eV screening cutoff): 27 s on 16 vCPUs (AMD EPYC).", "Our DFT code, DD-RSH-CAM single point (16 atoms, 4×4×4 k-mesh): 66 s on 16 vCPUs (AMD EPYC).", "Our DFT code, r²SCAN single point (16 atoms, 3×3×3 k-mesh): 10 s on 4 vCPUs (AMD EPYC).", "Our DFT code, HSE06 single point (16 atoms, 4×4×4 k-mesh): 46 s on 16 vCPUs (AMD EPYC).", "Our DFT code, r²SCAN single point with band energies (16 atoms, 4×4×4 k-mesh, bands at 4 k-points): 15 s on 4 vCPUs (AMD EPYC).", "Our DFT code, r²SCAN DFPT Γ-point phonons, permittivity and Born charges with their ground state (16 atoms, 4×4×4 k-mesh, 7×7×7 k-mesh for the density and further k-points of its own for the field's response): 89 s on 16 vCPUs (AMD EPYC).", "pydefect, finite-size charge corrections, 23 runs: 1 to 3 s each on 4 vCPUs, summing to 49 s.", "Its runs, timed or not, include those on the perfect crystal, and the semilocal search for the defect's structures."]}}